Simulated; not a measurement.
{"material": "amorphous SiO₂/largely crystalline HfO₂ with an oxide layer of 50% La and 50% Nb, at 10.9×10¹⁴ cations/cm²", "family": "thinner and thicker dipole layers between amorphous silica and largely crystalline hafnia", "design": {"dopant": "La", "codopant": "Nb", "share": 50, "cations": 12}, "added_cations_1e14_per_cm2": {"La": 5.44, "Nb": 5.44}, "method": "Learned potentials made this structure. NEP89 quenched the two films, and PET-MAD relaxed them, and then, with every mass set to 25 u, melted the middle of the stack at 5000 K, held it at 3200 K for 4.5 ps, cooled it to 1400 K in 9 ps and then to 100 K, and relaxed it. r²SCAN at 500 eV (PAW, Γ point, dipole correction) then relaxed it for up to 12 steps, towards 0.12 eV/Å. Atoms tagged 0 stayed where the potentials put them, and those tagged 2 moved as one body. The undoped stacks' and crystalline oxides' values were calculated beforehand in the DFT code, with the same PAW files. A threshold shift is the vacuum step of a blank, which is the same stack with a layer of HfO₂, less this stack's. The blank's layer has as many cations as this one. What HSE06 adds to the blank is taken from a blank with eight. No cell was tested for whether bonds still join the silica to the hafnia.", "check_against_measurements": "At this dose the method failed its check. With La, Al and Y, mean shifts from the blank were 0.37 V off, where predicting no shift gives 0.29, though the three came out in the measured order. From the stack with no layer, which wasn't the check's zero, they were 0.20 V off. The measured values were interpolated or scaled from other doses, and the other elements and quantities are unchecked at this one. Measured with La alone, in other stacks: −55 mV for each 10¹⁴/cm² (Suarez-Segovia et al., IEEE Electron Device Letters), and −0.35 V from a cap of unknown dose (Sato et al., VLSI Symposium 2008). No measured shift was compared for Nb.", "limits": "There is no silicon channel, gate metal or fixed charge, and the layer was put at the interface by hand. The potentials have no explicit long-range electrostatics. PET-MAD's energies favour large dipoles more than r²SCAN's do, so it probably exaggerates differences between layers. The slab's free faces can set its gap. The melt's height is fixed by an assumed volume for each oxide, which the added thickness mostly repeats.", "note": "This is one small glass. Its step scatters from glass to glass by 0.6 to 1.2 V, depending on the layer, so only the mean of many is a prediction. A state's shares are as the DFT code divides it among the atoms, and another division would give other shares.", "zero_of_the_shifts": "The blank only adds HfO₂ to HfO₂, which should shift nothing, yet its vacuum step lies 0.41 ± 0.05 V from that of the stack with no layer, for an unknown cause. So the zero of these shifts is unsure by about that much, and those from the blank were mostly more negative than the measured ones.", "threshold_shift_of_all_cells_V": {"mean": -0.447, "standard_error": 0.075, "cells": 128, "mean_from_the_stack_with_no_layer": -0.037}, "r2SCAN": {"vacuum_step_hafnia_less_silica_eV": -1.778, "slab_gap_eV": 3.22, "highest_filled_state_shares": {"O": 0.95, "Si": 0.03, "Hf": 0.0, "Nb": 0.0, "La": 0.02}, "lowest_empty_state_shares": {"O": 0.32, "Si": 0.0, "Hf": 0.04, "Nb": 0.64, "La": 0.0}, "threshold_shift_V": -0.351, "largest_force_left_eV_per_angstrom": 0.093, "dopants": {"La": {"effective_coordination_number": 5.93, "oxygen_bond_angstrom": 2.443, "share_of_its_oxygens_on_Si": 0.58, "share_of_its_oxygens_on_Hf": 0.35}, "Nb": {"effective_coordination_number": 4.63, "oxygen_bond_angstrom": 1.913, "share_of_its_oxygens_on_Si": 0.36, "share_of_its_oxygens_on_Hf": 0.36}}, "Si_O_Si_bridges": 38, "oxygens_on_one_Si": 20, "O_O_bonds": 0}, "structure_from_the_learned_potentials": {"cell_angstrom": [10.5, 10.5, 31.0], "elements": "O Si O O O O O O O O O O O Si Si Si O O Si Si O O O O Si Si O Si Si O Si O Si O O O O Si O Si Si O O O Si O O O O O Si O O O O O O O Si O Si O Si O O Si Si Si Si O O O O Hf O O O Hf O O O Hf O O Hf O O Hf Hf O O Hf O O O O Hf O O O O Hf Hf O Hf O Hf Hf O Hf O O O Hf O O Hf O O Hf O O O Hf Hf O Hf O O O O Hf Hf O O Hf O O O O O Hf O O O Nb O O O O La O O O O La O Nb O La O O La La O Nb O Nb O O Nb O O O O Nb O La O O", "tags": "100110001110111100110010000011100110110001111101011010011110000111001100121121222111221122211111122121222221211212221121221121112212211221112221111111111111111111111111111111111111", "positions_angstrom": [[5.379, 7.725, 9.241], [8.002, 7.991, 5.95], [7.133, 3.147, 7.321], [9.162, 8.648, 10.008], [6.0, 3.73, 14.107], [8.863, 3.274, 5.413], [6.727, 7.056, 5.563], [1.797, 2.548, 8.4], [7.886, 6.565, 9.332], [1.083, 9.29, 18.38], [5.582, 6.183, 12.673], [3.029, 1.208, 6.486], [0.398, 1.092, 10.103], [6.931, 6.929, 13.297], [0.316, 4.883, 11.17], [1.246, 4.658, 16.701], [7.755, 9.486, 5.288], [6.931, 1.698, 5.064], [4.812, 5.433, 11.424], [4.311, 10.39, 17.853], [6.109, 5.636, 7.696], [7.339, 0.576, 7.424], [8.884, 1.687, 11.713], [2.779, 5.827, 8.301], [5.842, 5.8, 6.109], [6.678, 1.872, 8.191], [9.803, 2.257, 7.869], [6.895, 0.259, 5.866], [4.138, 8.809, 9.366], [2.063, 6.016, 17.002], [2.007, 4.775, 13.854], [10.271, 7.116, 8.081], [10.006, 3.238, 6.55], [3.754, 1.226, 12.207], [4.356, 3.974, 11.874], [5.298, 10.439, 5.868], [5.883, 5.3, 10.237], [7.426, 1.266, 11.158], [10.113, 4.796, 6.996], [2.876, 5.554, 6.702], [8.895, 7.682, 8.739], [7.095, 1.948, 9.731], [0.617, 1.636, 13.355], [2.668, 8.105, 9.395], [8.407, 9.008, 11.404], [0.215, 3.676, 10.088], [8.03, 8.326, 7.534], [7.29, 10.156, 11.097], [1.516, 6.285, 6.117], [6.443, 1.912, 12.282], [3.428, 10.132, 12.108], [4.183, 9.732, 8.033], [9.582, 1.089, 17.129], [0.881, 2.665, 5.901], [4.234, 6.1, 5.978], [4.24, 9.59, 10.787], [4.548, 1.506, 14.714], [1.008, 6.138, 10.366], [2.438, 6.537, 9.723], [3.01, 3.944, 6.508], [10.464, 6.344, 6.657], [6.355, 4.455, 5.294], [4.367, 0.51, 7.071], [1.345, 4.528, 12.419], [3.826, 9.409, 13.511], [6.296, 6.372, 9.107], [2.219, 2.569, 6.82], [7.271, 3.165, 5.708], [0.374, 2.388, 9.142], [3.521, 6.22, 10.895], [9.401, 7.14, 5.651], [5.075, 1.674, 7.974], [8.436, 9.048, 18.088], [9.154, 10.066, 25.508], [9.389, 3.287, 20.198], [7.424, 1.037, 15.275], [5.654, 8.603, 24.115], [10.231, 9.612, 17.031], [2.154, 0.826, 23.928], [2.155, 3.351, 24.116], [7.405, 0.86, 25.884], [9.129, 0.684, 21.581], [0.622, 7.592, 22.243], [6.924, 2.85, 17.757], [7.403, 7.484, 24.405], [3.902, 6.111, 25.876], [6.726, 4.243, 21.761], [5.642, 2.379, 21.53], [2.155, 10.068, 25.509], [3.905, 8.919, 25.936], [9.152, 0.82, 23.925], [1.254, 8.713, 20.224], [7.261, 7.254, 22.354], [2.001, 3.282, 17.09], [8.761, 3.574, 15.548], [6.121, 8.428, 20.01], [1.96, 1.201, 21.752], [3.904, 0.86, 25.88], [2.154, 8.601, 24.117], [10.223, 7.846, 16.108], [5.655, 6.077, 23.923], [3.578, 6.302, 18.454], [3.904, 2.236, 24.409], [9.154, 3.346, 24.12], [5.654, 4.82, 25.505], [7.401, 3.67, 25.935], [3.903, 7.487, 24.406], [9.163, 7.435, 21.646], [7.403, 8.918, 25.931], [3.243, 3.094, 18.831], [5.123, 3.086, 19.775], [0.406, 3.667, 25.935], [8.516, 9.276, 21.084], [5.655, 10.069, 25.508], [9.156, 8.598, 24.117], [0.402, 6.108, 25.885], [10.184, 5.05, 19.585], [0.406, 10.414, 21.027], [9.158, 6.07, 23.924], [2.151, 5.821, 21.634], [2.148, 6.075, 23.926], [3.905, 3.67, 25.934], [5.419, 5.889, 19.625], [8.894, 3.921, 21.942], [0.404, 7.481, 24.41], [10.35, 7.204, 19.865], [5.699, 6.0, 21.719], [4.342, 4.56, 17.701], [0.405, 8.917, 25.936], [7.404, 6.111, 25.876], [1.088, 10.126, 15.659], [2.154, 4.819, 25.508], [7.403, 2.233, 24.41], [2.127, 2.132, 20.095], [2.724, 7.294, 20.18], [0.405, 2.232, 24.409], [5.654, 3.353, 24.114], [8.062, 0.898, 19.865], [7.677, 2.081, 22.267], [0.144, 2.087, 22.322], [5.657, 0.827, 23.927], [9.154, 4.818, 25.508], [0.402, 0.858, 25.88], [4.185, 7.262, 16.863], [4.388, 7.723, 22.138], [6.432, 4.616, 18.417], [2.13, 4.898, 19.538], [9.528, 9.632, 12.396], [3.703, 1.386, 17.844], [3.917, 5.058, 21.916], [2.301, 8.094, 15.51], [0.447, 4.807, 21.639], [3.828, 2.112, 22.29], [5.538, 0.282, 21.061], [3.13, 3.632, 14.228], [8.766, 6.081, 16.228], [7.907, 5.854, 13.996], [0.225, 0.585, 11.962], [10.38, 4.778, 17.552], [4.841, 5.488, 15.236], [2.741, 6.2, 14.099], [6.54, 5.515, 16.795], [2.36, 1.499, 15.459], [8.298, 3.614, 13.191], [5.966, 10.362, 17.941], [4.788, 2.598, 13.16], [2.781, 9.841, 21.403], [4.545, 9.203, 20.906], [3.818, 9.438, 19.076], [7.623, 7.815, 12.141], [7.299, 9.779, 19.305], [8.163, 5.229, 18.643], [6.322, 7.735, 14.562], [1.804, 10.004, 11.927], [8.689, 5.659, 20.972], [8.169, 2.123, 16.511], [3.835, 9.872, 16.384], [5.68, 9.937, 14.916], [9.386, 5.059, 11.829], [0.869, 4.642, 15.085]]}, "structure_after_r2SCAN": {"cell_angstrom": [10.5, 10.5, 31.0], "elements": "O Si O O O O O O O O O O O Si Si Si O O Si Si O O O O Si Si O Si Si O Si O Si O O O O Si O Si Si O O O Si O O O O O Si O O O O O O O Si O Si O Si O O Si Si Si Si O O O O Hf O O O Hf O O O Hf O O Hf O O Hf Hf O O Hf O O O O Hf O O O O Hf Hf O Hf O Hf Hf O Hf O O O Hf O O Hf O O Hf O O O Hf Hf O Hf O O O O Hf Hf O O Hf O O O O O Hf O O O Nb O O O O La O O O O La O Nb O La O O La La O Nb O Nb O O Nb O O O O Nb O La O O", "tags": "100110001110111100110010000011100110110001111101011010011110000111001100121121222111221122211111122121222221211212221121221121112212211221112221111111111111111111111111111111111111", "positions_angstrom": [[5.375, 7.724, 9.229], [8.002, 7.991, 5.95], [7.133, 3.147, 7.321], [9.174, 8.673, 9.983], [5.954, 3.715, 14.035], [8.863, 3.274, 5.413], [6.727, 7.056, 5.563], [1.797, 2.548, 8.4], [7.886, 6.571, 9.336], [0.922, 9.227, 18.169], [5.529, 6.213, 12.639], [3.029, 1.208, 6.486], [0.386, 1.11, 10.098], [6.906, 6.944, 13.219], [0.278, 4.891, 11.085], [1.112, 4.634, 16.507], [7.755, 9.486, 5.288], [6.931, 1.698, 5.064], [4.777, 5.441, 11.385], [4.102, 10.35, 17.681], [6.109, 5.636, 7.696], [7.339, 0.576, 7.424], [8.856, 1.659, 11.708], [2.779, 5.827, 8.301], [5.842, 5.8, 6.109], [6.678, 1.872, 8.191], [9.803, 2.257, 7.869], [6.895, 0.259, 5.866], [4.13, 8.798, 9.35], [1.958, 5.977, 16.792], [1.945, 4.72, 13.704], [10.271, 7.116, 8.081], [10.006, 3.238, 6.55], [3.684, 1.188, 12.193], [4.322, 3.982, 11.83], [5.298, 10.439, 5.868], [5.88, 5.304, 10.23], [7.4, 1.245, 11.141], [10.113, 4.796, 6.996], [2.876, 5.554, 6.702], [8.895, 7.682, 8.739], [7.104, 1.955, 9.724], [0.637, 1.641, 13.288], [2.647, 8.121, 9.356], [8.399, 9.002, 11.37], [0.134, 3.711, 9.991], [8.03, 8.326, 7.534], [7.269, 10.138, 11.069], [1.516, 6.285, 6.117], [6.381, 1.876, 12.234], [3.368, 10.093, 12.067], [4.183, 9.732, 8.033], [9.493, 1.08, 17.051], [0.881, 2.665, 5.901], [4.234, 6.1, 5.978], [4.228, 9.565, 10.777], [4.514, 1.503, 14.666], [0.983, 6.162, 10.329], [2.416, 6.56, 9.7], [3.01, 3.944, 6.508], [10.464, 6.344, 6.657], [6.355, 4.455, 5.294], [4.367, 0.51, 7.071], [1.328, 4.428, 12.265], [3.735, 9.342, 13.463], [6.298, 6.377, 9.102], [2.219, 2.569, 6.82], [7.271, 3.165, 5.708], [0.365, 2.392, 9.122], [3.503, 6.253, 10.869], [9.401, 7.14, 5.651], [5.075, 1.674, 7.974], [8.247, 8.97, 17.799], [8.974, 9.948, 25.285], [9.226, 3.188, 19.993], [7.409, 0.963, 15.159], [5.474, 8.485, 23.892], [10.096, 9.606, 16.812], [1.974, 0.708, 23.705], [1.974, 3.233, 23.893], [7.224, 0.742, 25.661], [8.945, 0.623, 21.287], [0.436, 7.498, 22.027], [6.762, 2.801, 17.583], [7.223, 7.366, 24.182], [3.722, 5.992, 25.653], [6.575, 4.175, 21.536], [5.461, 2.328, 21.329], [1.974, 9.95, 25.286], [3.725, 8.8, 25.713], [8.972, 0.702, 23.702], [1.088, 8.64, 20.002], [7.083, 7.167, 22.125], [1.846, 3.256, 16.927], [8.686, 3.546, 15.446], [5.933, 8.378, 19.773], [1.778, 1.126, 21.522], [3.724, 0.742, 25.656], [1.974, 8.483, 23.894], [10.124, 7.832, 15.902], [5.474, 5.959, 23.7], [3.448, 6.289, 18.237], [3.724, 2.117, 24.186], [8.974, 3.228, 23.897], [5.474, 4.701, 25.282], [7.221, 3.552, 25.712], [3.722, 7.368, 24.183], [8.983, 7.378, 21.421], [7.223, 8.8, 25.708], [3.072, 3.073, 18.646], [4.956, 3.04, 19.589], [0.225, 3.549, 25.712], [8.316, 9.218, 20.838], [5.475, 9.951, 25.285], [8.975, 8.479, 23.894], [0.221, 5.99, 25.662], [10.036, 4.972, 19.396], [0.228, 10.339, 20.798], [8.977, 5.952, 23.701], [2.006, 5.738, 21.406], [1.968, 5.956, 23.703], [3.724, 3.551, 25.711], [5.25, 5.844, 19.443], [8.755, 3.818, 21.742], [0.223, 7.363, 24.187], [10.162, 7.143, 19.648], [5.519, 5.912, 21.51], [4.206, 4.529, 17.518], [0.224, 8.799, 25.713], [7.223, 5.993, 25.653], [0.924, 10.117, 15.447], [1.973, 4.7, 25.285], [7.223, 2.115, 24.187], [1.946, 2.078, 19.888], [2.555, 7.234, 19.957], [0.224, 2.114, 24.186], [5.474, 3.234, 23.891], [7.879, 0.819, 19.581], [7.495, 1.983, 22.041], [-0.046, 2.01, 22.101], [5.476, 0.708, 23.704], [8.974, 4.7, 25.285], [0.222, 0.74, 25.657], [4.076, 7.264, 16.679], [4.195, 7.628, 21.925], [6.275, 4.547, 18.248], [1.976, 4.852, 19.344], [9.501, 9.61, 12.391], [3.543, 1.356, 17.708], [3.752, 4.941, 21.709], [2.136, 8.082, 15.261], [0.323, 4.707, 21.422], [3.651, 2.012, 22.08], [5.36, 0.225, 20.838], [3.083, 3.606, 14.125], [8.605, 6.144, 16.146], [7.855, 5.846, 13.911], [0.194, 0.569, 11.932], [10.252, 4.793, 17.362], [4.735, 5.49, 15.072], [2.648, 6.161, 13.919], [6.397, 5.49, 16.652], [2.256, 1.466, 15.29], [8.267, 3.63, 13.102], [5.763, 10.292, 17.699], [4.742, 2.582, 13.102], [2.612, 9.772, 21.19], [4.382, 9.14, 20.704], [3.634, 9.383, 18.893], [7.603, 7.772, 12.03], [7.12, 9.698, 19.036], [8.006, 5.17, 18.504], [6.372, 7.792, 14.483], [1.751, 9.954, 11.862], [8.581, 5.566, 20.82], [8.086, 2.096, 16.396], [3.6, 9.858, 16.224], [5.595, 9.921, 14.914], [9.367, 5.094, 11.772], [0.774, 4.584, 14.892]]}, "run_times": ["melt and quench of 2 cells with the learned potential PET-MAD, 64 runs (180 atoms): 2,250 to 5,180 s each on 4 vCPUs (AMD EPYC, Intel Xeon).", "r²SCAN relaxation, 128 runs (180 atoms): 137 to 967 s each on 16 vCPUs (AMD EPYC, Intel Xeon).", "HSE06 single point, 4 runs (180 atoms): 591 to 1,078 s each on 16 vCPUs (AMD EPYC, Intel Xeon)."]}